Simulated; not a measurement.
{"material": "amorphous Sb₄₃Ge₂₄Se₂₆Te₇", "family": "selector and phase-change alloys", "design": {"base": "Sb", "second": "Ge", "second_percent": 24, "third": "Te", "third_percent": 7, "fourth": "Se", "fourth_percent": 26}, "nominal_atomic_percent": {"Ge": 24.0, "Sb": 43.0, "Se": 26.0, "Te": 7.0}, "method": "A learned potential (a NEP) cooled 6 melts of about 100 atoms (starting temperature 1200 K) at 0.7 K/ps, under 0.3 GPa, and another, PET-MAD, annealed them. r²SCAN+rVV10 then relaxed each glass's atoms and volume at 0 K. The melts were cooled under a load, which was chosen to bring six trial glasses near their measured densities. So fast a quench leaves more disorder than a real glass has, and the composition may really crystallise or unmix. The cells were relaxed in r²SCAN+rVV10 at one k-point, without spin, first by VASP and then more tightly by our DFT code, which moved a cell's atoms by up to 0.27 Å. The density, the neighbours, the spectrum and HSE06's levels are our DFT code's, of the cells as it left them. The moduli, the formation energy and any dielectric constant are VASP's, of the cells as VASP had left them. A cell counts as relaxed if no force is over 0.15 eV/Å. A learned potential proposes how the ions follow a strain or a field, and directions in which it slides are pinned. That can leave one cell's modulus a fifth too high. The moduli are Voigt's averages, an upper bound. Neighbours are counted within 0.4 Å of the sum of their covalent radii but not across four-membered rings, and their means are over the atoms. The mean bond length averages each kind of bond's median. The formation energy is from the elements' crystals and molecules, whose runs had their own cutoff and k-meshes, with no correction. The electrons' responses are plain r²SCAN's. The spectrum is our DFT code's, of independent electrons on a 2×2×2 mesh, with the empty bands raised by HSE06's shift. Tauc's line is fitted where α is 100,000 to 400,000 per cm. The index is at 1550 nm, from that spectrum alone. The index leaves out the defects' absorption, below the Tauc gap or under 0.25 eV in r²SCAN. A nearly gapless cell's index can be a fifth from the others'. The gap between a cell's HSE06 levels is left out where its gap at Γ in r²SCAN+rVV10 is under 0.25 eV, as such a cell may have a lower state with spin. In plain r²SCAN the mean gap of the cells whose HSE06 gaps are given is 0.45 eV at Γ, but 0.20 eV on the spectrum's mesh, so a gap at Γ can overstate a cell's band gap.", "check_against_measurements": {"summary": "Against measurements on chalcogenide films and glasses, this method's mean error, and its root-mean-square error in a change, were: density 3% low and 4% (32 cases, and 1 with no value); Young's modulus 14% low and 20% (32 cases); index 7% high and 11% (18 cases); dielectric constant κ 4% high and 24% (8 cases, and 2 with no value); Tauc gap 22% low and 29% (27 cases). Over amorphous materials of all sorts, they were 1% high and 2% for 50 bond lengths, and 1% high and 13% for 53 coordination numbers. Between like materials the Tauc gap did no better than predicting no change. There were too few cases to judge dielectric constant κ. No formation energy or thermal conductivity was compared. The check didn't have our DFT code's relaxation, spectra and levels, so the errors with those are untested.", "properties": {"density": {"bar": "met", "least_change_taken_as_resolved": "10%"}, "Young's modulus": {"bar": "missed, with an error in a change of 20%, against a bar of 13% and 44% for predicting no change", "least_change_taken_as_resolved": "22%"}, "refractive index": {"bar": "missed, with an error in a change of 11%, against a bar of 3.5% and 22% for predicting no change", "least_change_taken_as_resolved": "13%"}, "mean bond length": {"bar": "missed, with an error in a change of 2.7% among films, against a bar of 2% and 22% for predicting no change", "least_change_taken_as_resolved": "4%"}, "mean coordination number": {"bar": "missed, with an error in a change of 13% (15% among films), against a bar of 10% and 69% for predicting no change", "least_change_taken_as_resolved": "17%"}}, "failed": {"Tauc gap, between like materials": "an error in a change of 29%, against a bar of 9% and 24% for predicting no change"}}, "density_g_per_cm3": {"mean": 5.554, "standard_error": 0.039, "cells": 6}, "youngs_modulus_gpa": null, "refractive_index": {"mean": 4.686, "standard_error": 0.13, "cells": 6}, "tauc_gap_ev": {"mean": 0.438, "standard_error": 0.121, "cells": 6}, "mean_coordination": {"mean": 3.01, "standard_error": 0.019, "cells": 6}, "mean_bond_length_angstrom": {"mean": 2.679, "standard_error": 0.003, "cells": 6}, "formation_energy_ev_per_atom": {"mean": -0.007, "standard_error": 0.002, "cells": 6}, "reuss_lower_bound_on_youngs_modulus_gpa": null, "neighbours": {"Ge": {"Ge": {"number": 0.75, "median_distance_angstrom": 2.497}, "Sb": {"number": 1.278, "median_distance_angstrom": 2.697}, "Se": {"number": 1.431, "median_distance_angstrom": 2.427}, "Te": {"number": 0.319, "median_distance_angstrom": 2.694}}, "Sb": {"Ge": {"number": 0.713, "median_distance_angstrom": 2.697}, "Sb": {"number": 1.744, "median_distance_angstrom": 2.903}, "Se": {"number": 0.543, "median_distance_angstrom": 2.671}, "Te": {"number": 0.186, "median_distance_angstrom": 2.856}}, "Se": {"Ge": {"number": 1.321, "median_distance_angstrom": 2.427}, "Sb": {"number": 0.897, "median_distance_angstrom": 2.671}}, "Te": {"Ge": {"number": 1.095, "median_distance_angstrom": 2.694}, "Sb": {"number": 1.143, "median_distance_angstrom": 2.856}}}, "spectrum": {"note": "Near and below the gap it includes the defect states that so fast a quench leaves. There one cell's transition can dominate, and so coarse a mesh can exaggerate it. Points that those lowest transitions dominate are left out.", "photon_energy_ev": [0.9, 1.4, 1.9, 2.4, 2.9, 3.4], "epsilon_2": [9.086, 13.166, 16.323, 18.071, 17.852, 16.698]}, "each_cells_hse06_gap_between_levels_at_gamma_ev": [0.733, 0.573, null, 0.618, null, 0.648], "hse06_shift_of_the_spectrum_ev": 0.234, "each_cells_refractive_index": [4.647, 4.719, 4.799, 4.209, 5.211, 4.571], "notes_on_the_results": {"why_null": "Values of youngs_modulus_gpa and reuss_lower_bound_on_youngs_modulus_gpa that aren't known to be sound are left out.", "remarks": ["Cell 1 gave no response to a field. As VASP had left it, its Born charges missed their sum rule by over 0.1 e an atom, as a stalled run's can, and it is left out.", "Cell 2 gave no response to a field. As VASP had left it, its gap in r²SCAN is under 0.25 eV, which is too narrow for a finite field.", "Cell 3 gave no response to a field. As VASP had left it, its gap in r²SCAN is under 0.25 eV, which is too narrow for a finite field.", "Cell 4 gave no response to a field. As VASP had left it, its ε∞ was very uneven or far too large, as a level in the gap can make it, and is left out.", "HSE06's highest filled and lowest empty levels at Γ may be a defect's.", "HSE06's shift is how much further apart it puts the six levels on each side of the gap, on average, than r²SCAN does.", "Tauc's line is fitted to the cells' mean r²SCAN spectrum of independent electrons, raised by HSE06's shift, where α is 100,000 to 400,000 cm⁻¹.", "The cells that have a spectrum have a mean density of 5.554 g/cm³.", "These cells' mean spectrum absorbs at the index's wavelength (α is about 80,000 cm⁻¹), so that figure is the real part."]}, "run_times": ["melt and quench on a learned NEP in LAMMPS, and an anneal on PET-MAD-S 1.6, 6 runs (99 to 101 atoms): 736 to 940 s each on 4 vCPUs (AMD EPYC, Intel Xeon).", "r²SCAN+rVV10 relaxation in our DFT code, 6 runs (99 to 101 atoms): 71 to 124 s each on 8 vCPUs (AMD EPYC).", "r²SCAN optical spectrum and HSE06 levels in our DFT code, 6 runs (99 to 101 atoms): 122 to 341 s each on 16 vCPUs (AMD EPYC, Intel Xeon)."]}